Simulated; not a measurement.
{"formula": "SrMg4Ga", "space_group": "Cmcm", "property": "relaxed structure and formation energy", "method": {"name": "r²SCAN", "program": "dft", "known_error": "On alloys and other crystals with few anions or none in our tests, it missed measured formation enthalpies by 0.05 eV per atom and volumes by 1.5% on average. Its competing phases and elements may have used any of our builds. Put on one zero, their energies agreed within 0.13 meV per atom in nine of ten, but about one magnetic run in fifty ended in another state."}, "notes": ["A learned potential took the relaxation's first steps, and DFT finished it. No distortion of lower symmetry was looked for, except any that an order of spins or orbitals brings, so the crystal may be unstable against one.", "The hull is built from a list of measured and predicted phases of these elements, in the same method. Most of those were relaxed by a learned potential and then loosely by DFT, which in a few left the potential's cell as it was.", "The states at the Fermi level are averaged over about 0.1 eV.", "A label such as Mg1 counts that element's sites, in the structure's order.", "The formation energy is relative to fcc Sr (ferromagnetic in r²SCAN, unlike the real metal; the moments lower that metal by about 8 meV per Sr atom), hcp Mg and α-Ga.", "Our list of phases has no other structure of this formula, so none was compared."], "values": {"formation_energy_eV_per_atom": -0.168, "energy_above_hull_meV_per_atom": 33, "cohesive_energy_eV_per_atom": 2.08, "band_gap_eV": 0.0, "states_at_fermi_level_per_eV_per_atom": 0.5, "unenhanced_sommerfeld_coefficient_mJ_per_K2_per_mol_of_atoms": 1.19, "density_g_per_cm3": 2.74, "volume_Å3_per_atom": 25.72, "magnetic_order": "none", "dimensions_of_bonding": 3, "is_polar": false, "nearest_neighbours_Å": {"Mg–Ga": 2.78, "Mg–Mg": 2.94, "Sr–Ga": 3.32}, "neighbours": {"Sr": "2 Ga at 3.32 Å and 13 Mg at 3.48 to 3.98 Å", "Mg1": "6 Mg (4 at 3.29 and 2 at 3.34 Å) and 4 Sr at 3.69 Å", "Mg2": "1 Ga at 2.78 Å, 8 Mg (4 at 3.26 and 4 at 3.29 Å) and 3 Sr (1 at 3.63 and 2 at 3.98 Å)", "Mg3": "3 Ga (1 at 2.78 and 2 at 2.82 Å), 6 Mg at 2.94 to 3.34 Å and 3 Sr (2 at 3.48 and 1 at 3.67 Å) [distorted cuboctahedron]", "Ga": "7 Mg (3 at 2.78 and 4 at 2.82 Å) and 2 Sr at 3.32 Å"}, "lowest_mixture_of_other_formulas": [{"formula": "Sr2Mg17", "space_group": "P6_3/mmc", "share_of_atoms": 0.559, "formation_energy_eV_per_atom": -0.053, "structure_is_from": "the Materials Project"}, {"formula": "SrMg2Ga2", "space_group": "I4/mmm", "share_of_atoms": 0.294, "formation_energy_eV_per_atom": -0.39, "structure_is_from": "OQMD"}, {"formula": "SrMgGa", "space_group": "P4/nmm", "share_of_atoms": 0.147, "formation_energy_eV_per_atom": -0.382, "structure_is_from": "Alexandria"}], "energy_above_that_mixture_meV_per_atom": 33}, "structure": {"cell": {"a": 4.461, "b": 17.728, "c": 7.806}, "sites": [["Sr", "4c", 0, 0.376, 0.25], ["Mg", "4a", 0, 0, 0], ["Mg", "4c", 0, 0.5806, 0.25], ["Mg", "8f", 0, 0.1863, 0.0619], ["Ga", "4c", 0, 0.7376, 0.25]], "relaxed_in": "r²SCAN", "before_relaxation": {"source": "a calculated one from the Alexandria database", "space_group": "Cmcm", "cell": {"a": 4.481, "b": 17.726, "c": 7.858}, "sites": [["Sr", "4c", 0, 0.3761, 0.25], ["Mg", "4a", 0, 0, 0], ["Mg", "4c", 0, 0.5794, 0.25], ["Mg", "8f", 0, 0.185, 0.0614], ["Ga", "4c", 0, 0.7376, 0.25]]}}, "notes_on_the_results": {"notes": ["The relaxed crystal is itself among the listed phases, one from Alexandria.", "No moments survive from a start with parallel spins."]}, "run_times": {"relaxation_and_ground_state": ["The learned potential PET-MAD, first guess at the structure, which DFT may not use (12 atoms): 13 s on 4 vCPUs (AMD EPYC).", "r²SCAN single point, 2 runs (12 atoms): 17 s (144 k-points, light settings) and 30 s (36 k-points, spin-polarised) on 4 vCPUs (AMD EPYC).", "r²SCAN single point, 2 runs (12 atoms): 9 s (360 k-points) and 14 s (144 k-points, spin-polarised, light settings) on 16 vCPUs (AMD EPYC).", "r²SCAN relaxation, 2 runs (12 atoms, 4 steps): 9 s (160 k-points) and 17 s (360 k-points) on 16 vCPUs (AMD EPYC).", "r²SCAN single point with band energies (12 atoms, 160 k-points, bands at 152 k-points): 16 s on 16 vCPUs (AMD EPYC).", "Together these used 21 vCPU-minutes."]}}